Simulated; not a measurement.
{"formula": "ZrRuRhAl", "space_group": "F-43m", "property": "plasma frequency and Fermi velocity", "method": {"name": "r²SCAN", "program": "The DFT code and BoltzTraP2 26.3.1", "known_error": "In our tests on 28 metals, its plasma frequencies missed the measured ones by 13% in the median and were mostly too high, most of all in the magnets Fe and FeSn, at 1.7 and 2.6 times the measured."}, "notes": ["BoltzTraP2 interpolated the bands from 1771 irreducible k-points. The sums over the Fermi surface are at 300 K, without spin–orbit coupling. The plasma frequency is Drude's, unscreened. All electrons are taken to have one mean free path λ, which isn't calculated. Correlations that make electrons heavier are left out."], "caution": "Some of these results are doubtful; see the notes after them.", "structure": {"cell": {"a": 6.267}, "sites": [["Zr", "4a", 0, 0, 0], ["Ru", "4c", 0.25, 0.25, 0.25], ["Rh", "4d", 0.75, 0.75, 0.75], ["Al", "4b", 0.5, 0.5, 0.5]], "relaxed_in": "r²SCAN", "starting_structure": "a calculated one from the Alexandria database"}, "values": {"plasma_frequency_eV": 0.89, "rms_fermi_velocity_1e5_m_per_s": 3.32, "resistivity_times_mean_free_path_1e-16_ohm_m2": 225}, "ground_state": {"method": "r²SCAN", "program": "dft", "energy_above_hull_meV_per_atom": 0, "magnetic_order": "none"}, "notes_on_the_results": {"notes": ["On their own k-mesh, these sums have 0.042 states per eV and atom at the Fermi level.", "In this method it has few carriers, whose number rests on a slight overlap of the bands, so these figures are only rough.", "The remaining notes are on the crystal's structure and ground state.", "The ground state's bands, in r²SCAN, touch or overlap only slightly, and that functional can close a real gap."]}, "run_times": {"this_property": ["r²SCAN single point with band energies, 8 runs (4 atoms, 9×9×9 k-mesh): from 7 s (bands at 56 k-points) to 16 s (bands at 680 k-points) on 4 vCPUs (AMD EPYC), summing to 92 s.", "r²SCAN single point with band energies (4 atoms, 9×9×9 k-mesh, bands at 1,771 k-points): 12 s on 16 vCPUs (AMD EPYC).", "BoltzTraP2, band interpolation and Boltzmann transport, 5 runs (4 atoms, 5 bands): from 7 s (286 irreducible k-points) to 42 s (1,771 irreducible k-points) on 4 vCPUs (AMD EPYC), summing to 83 s.", "Together these used 15 vCPU-minutes."]}}